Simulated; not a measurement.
{"formula": "LaPd6Ge4", "space_group": "P-6m2", "property": "electric field gradients and quadrupole couplings", "method": {"name": "r²SCAN", "program": "our DFT code", "known_error": "In our tests on 74 crystals, 83 quadrupole couplings of various elements lay typically 10% from the measured ones, and within 25% four times in five, though small ones can be far off."}, "notes": ["The gradients are for atoms at rest. Vzz is the tensor's principal value of largest size. A coupling is the size of eQVzz/h, for the isotope's tabulated quadrupole moment Q (Stone, IAEA, INDC(NDS)-0833, 2021). A site's number counts its element's sites in the structure's order."], "caution": "Some of these results are doubtful; see the notes after them.", "structure": {"cell": {"a": 7.271, "c": 4.036}, "sites": [["La", "1a", 0, 0, 0], ["Pd", "3j", 0.5351, 0.4649, 0], ["Pd", "3k", 0.2009, 0.7991, 0.5], ["Ge", "1c", "1/3", "2/3", 0], ["Ge", "3k", 0.8048, 0.1952, 0.5]], "relaxed_in": "r²SCAN", "starting_structure": "a calculated one from the Alexandria database"}, "values": {"sites": {"La": {"Vzz_1e21_V_per_m2": -4.54, "asymmetry": 0.0, "Vzz_axis": "along c", "isotope": "139La", "quadrupole_coupling_size_MHz": 22.6, "highest_NQR_line_MHz": 4.84}, "Pd1": {"Vzz_1e21_V_per_m2": -1.69, "asymmetry": 0.91, "isotope": "105Pd", "quadrupole_coupling_size_MHz": 27.0, "highest_NQR_line_MHz": 7.25}, "Pd2": {"Vzz_1e21_V_per_m2": -2.94, "asymmetry": 0.27, "isotope": "105Pd", "quadrupole_coupling_size_MHz": 46.9, "highest_NQR_line_MHz": 13.9}, "Ge1": {"Vzz_1e21_V_per_m2": -1.48, "asymmetry": 0.0, "isotope": "73Ge", "quadrupole_coupling_size_MHz": 7.04, "highest_NQR_line_MHz": 1.17}, "Ge2": {"Vzz_1e21_V_per_m2": 6.69, "asymmetry": 0.31, "isotope": "73Ge", "quadrupole_coupling_size_MHz": 31.7, "highest_NQR_line_MHz": 5.24}}}, "ground_state": {"method": "r²SCAN", "program": "our DFT code", "energy_above_hull_meV_per_atom": 7, "magnetic_order": "none"}, "notes_on_the_results": {"notes": ["The gradient at Pd1 and Pd2 is what is left of large parts that cancel. In our repeats of gradients over 0.3 × 10²¹ V/m² that passed our other checks, our DFT code's and VASP's sizes differed by over a quarter at 3 of 36 sites of Pd and 12 of 55 of Pt.", "At Pd1, Pd2, Ge1 and Ge2, a coarser mesh of k-points may change the gradient by up to a quarter, or by 0.04 × 10²¹ V/m² where it is small.", "Where the asymmetry is near 1, Vzz's sign and axis say little."]}, "run_times": {"this_property": ["Our DFT code, r²SCAN single point with electric field gradients (11 atoms, 1,296 k-points): 18 s on 16 vCPUs (AMD EPYC).", "Our DFT code, r²SCAN single point with electric field gradients (11 atoms, 588 k-points): 37 s on 4 vCPUs (AMD EPYC).", "Together these used 7.3 vCPU-minutes."]}}